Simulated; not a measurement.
{"formula": "Sc2IrPt3Ge4", "space_group": "P-4m2", "property": "optical response and colour of a metal", "method": {"name": "r²SCAN", "program": "dft", "known_error": "In our tests on 21 metals, its reflectance near 633 nm missed the measured one by 4 percentage points in the median, but by 19 to 28 in copper, TiN and AuAl₂, and in an earlier test by 38 in VN."}, "notes": ["The spectrum is that of independent particles, without local fields or spin–orbit coupling. The free electrons' damping isn't calculated, but taken as 0.1 eV. The transitions between bands are smeared by 0.1 eV, and their lifetimes, which would smooth peaks and dips, are left out.", "A reflectance is a flat surface's at normal incidence, and the colour is that of its mirror reflection in daylight. They and ε are means over polarisations. The film is free-standing and has that mean ε, and the sunlight is AM1.5G. The sphere is far smaller than the wavelength, and a value for a range is a mean over photon energy.", "The lowest plasmon is taken as the first energy at which ε₁ rises through zero with an ε₂ under 2, or under 5 if that zero is sharp. The strongest peak of energy loss can lie far higher. Over 8 eV ε₁ often grazes zero, so the plasmon can be many eV wide, and another zero could have counted. Its energy hasn't been tested against measurement."], "values": {"unscreened_plasma_energy_of_free_electrons_eV": 4.16, "least_unscreened_plasma_energy_over_polarisations_eV": 4.01, "polarisation_of_plasmon_and_onset": "none, as they are those of the mean ε", "lowest_plasmon_eV": 18.21, "interband_onset_eV": null, "reflectance_percent": {"450 nm": 46, "550 nm": 52, "633 nm": 52, "650 nm": 53}, "permittivity_at_633_nm": {"ε1": 2.0, "ε2": 20}, "interband_ε2": {"0.5 eV": 32, "0.75 eV": 26, "1 eV": 19, "1.25 eV": 23, "1.5 eV": 26, "2 eV": 20, "3 eV": 14, "5 eV": 8.6}, "colour_CIELAB": {"L*": 77, "a*": -2, "b*": 5, "C*": 5}, "sunlight_absorbed_by_an_opaque_piece_percent": 45, "daylight_through_a_10_nm_film_percent": 24, "width_of_hyperbolic_range_eV": 0.0, "absorption_of_a_small_sphere_in_water_um2_per_um3": {"400 to 700 nm": 15, "700 to 1350 nm": 5.3}, "mean_interband_ε2_from_800_to_2500_nm": 24}, "structure": {"cell": {"a": 3.977, "c": 10.92}, "sites": [["Sc", "2g", 0, 0.5, 0.2279], ["Pt", "1a", 0, 0, 0], ["Pt", "2g", 0, 0.5, 0.6446], ["Ir", "1b", 0.5, 0.5, 0], ["Ge", "1c", 0.5, 0.5, 0.5], ["Ge", "1d", 0, 0, 0.5], ["Ge", "2g", 0, 0.5, 0.8625]], "relaxed_in": "r²SCAN", "starting_structure": "a guess, made by putting other elements into a known structure and scaling its cell"}, "ground_state": {"method": "r²SCAN", "program": "dft", "energy_above_hull_meV_per_atom": 109, "magnetic_order": "none"}, "notes_on_the_results": {"notes": ["The free electrons' plasma energy is 4.16 eV (4.0 across c and 4.4 along c). The mean ε₁ first rises through zero at 1.01 eV, but with an ε₂ of 20 that is too damped to count as a plasmon. The lowest zero that is sharp, or has little loss, is the plasmon at 18.21 eV.", "Up to 8 eV, the mean ε₂ of the transitions between bands has a local peak of 26 at 1.5 eV. It is already over 1 at 0.3 eV, the lowest energy that is looked at, so no onset is given. A clear window, in which it stays under 1 just above the plasmon, is looked for only where the plasmon lies under 5 eV.", "At 633 nm, depending on the polarisation, it reflects 51% across c and 54% along c, a contrast of 3 points.", "The absorption of a small sphere of it in water has no strong, clear peak between 0.5 and 5 eV, but rises to 51 μm² per μm³ by 5 eV. The sphere's plasmon needs ε₁ near −3.5 and a small ε₂.", "From 3.98 eV to 4.95 eV, ε₁ is negative for one polarisation and positive for another, and that is the widest of several such stretches. But to count as hyperbolic it has to be larger in size than ε₂ in both, and no such range is 0.05 eV wide. Within that stretch it comes nearest at 4.17 eV, where ε is 1.4 + 7.8i across c and −1.7 + 9.0i along c."]}, "run_times": {"this_property": ["r²SCAN single point with independent-particle optics (10 atoms, 384 k-points, 192-point k-mesh for the optics, 158 bands, k·p interpolation between the k-points): 2.0 min on 4 vCPUs (AMD EPYC)."]}}